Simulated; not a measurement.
{"formula": "Ca3N2", "space_group": "R-3c", "property": "point defect", "of": {"defect": "interstitial H"}, "method": {"name": "r²SCAN supercell at one k-point, searched from several starting structures in PBEsol, corrected for its size, and set against HSE06's band edges", "program": "VASP 6.6.1, with our DFT code for the band edges and the permittivity, and pydefect 0.10.1 for the correction", "known_error": "Hydrogen's levels were 0.07 eV from measured ones on average in eight semiconductors; formation energies were 0.5 eV off for Schottky and Frenkel pairs, nearly all in halides, and a like calculation of neutral oxygen vacancies was 0.8 eV off."}, "notes": ["Charges from +1 to −1 were calculated, in a supercell of 60 atoms whose images lie 10.9 Å apart. There, at one mean-value k-point, away from Γ, VASP relaxed eleven defect structures with PBEsol, and then, with r²SCAN, the best at each charge that the defect held. A relaxation stops, often at its first step in the second functional, once it is predicted to gain under 4 meV more in the first or 8 meV in the second, and that gain is counted. One that runs out of steps may have up to 50 meV left. The size correction (after Kumagai and Oba) uses a static permittivity of 13 to 20 by axis.", "Only the nearest neighbours are listed, so longer bonds may be left out.", "The remaining notes are on the crystal's structure and ground state.", "A real form can lie above another if it is made at high pressure or temperature. DFT can also misrank two forms, as r²SCAN puts rutile above anatase, and hcp Co above bcc.", "The gap in r²SCAN is typically 20 to 30% too narrow, by our tests."], "caution": "The crystal's structure or ground state is in some doubt; see the notes after the results.", "structure": {"cell": {"a": 6.162, "c": 16.507}, "sites": [["Ca", "18e", 0.2991, 0, 0.25], ["N", "12c", 0, 0, 0.1461]], "relaxed_in": "r²SCAN", "starting_structure": "a calculated one from the Materials Project"}, "values": {"host_band_gap_eV": 1.72, "stable_charges": [1, -1], "transition_levels": [{"charges": "+1/-1", "above_valence_band_eV": 1.58, "below_conduction_band_eV": 0.14}], "formation_energy_with_fermi_level_at_valence_band_top_eV": {"+1": -0.83, "-1": 2.33}, "formation_energy_with_fermi_level_in_mid_gap_eV": 0.02, "growth_for_these_energies": {"favours_the_defect": "most", "chemical_potentials_from_elements_at_0_K_eV": {"H": -1.01}, "in_equilibrium_with": ["N₂ gas at 1000 K and 1 bar", "solid Ca₂NH from the Materials Project"]}}, "ground_state": {"method": "r²SCAN", "program": "our DFT code", "energy_above_hull_meV_per_atom": 17, "magnetic_order": "none"}, "notes_on_the_results": {"notes": ["Aligned by the mean electrostatic potential, HSE06's valence-band top lies 0.50 eV below r²SCAN's, and its conduction-band bottom 0.01 eV above r²SCAN's, whose gap is 1.21 eV with the supercell's settings. Unless it is said below, a deep level stays put while those edges move, so its depth changes by that edge's shift.", "The level (+1/−1) takes more than one electron at once (negative U), and there the charge 0 lies 0.12 eV higher by a hydrogen-like estimate.", "At a charge of +1, it has 1 N at 1.04 Å. At a charge of −1, it has 6 Ca at 2.45 Å and 2 N at 2.70 Å.", "From H₂ gas at 1000 K and 1 bar, whatever else that would form, H⁺ costs −1.13 eV with the Fermi level at the valence-band top.", "H₂ and N₂ are taken as no richer than at 1000 K and 1 bar, and all else is at 0 K. With the Fermi level less than 0.83 eV above the valence-band top its energy is below zero, so it would form until it had pushed the Fermi level back.", "The remaining notes are on the crystal's structure and ground state.", "The crystal lies 17 meV per atom above another structure of this formula, one from the Materials Project in space group Ia-3."]}, "run_times": {"this_property": ["Our DFT code, r²SCAN single point (10 atoms, 4×4×4 k-mesh): 5 s on 4 vCPUs (Intel Xeon 6975P-C).", "Our DFT code, HSE06 single point with band energies (10 atoms, 108 k-points, bands at 1 k-point): 48 s on 16 vCPUs (Intel Xeon).", "Our DFT code, r²SCAN single point with band energies (10 atoms, 100 k-points, bands at 4 k-points): 6 s on 4 vCPUs (Intel Xeon).", "Our DFT code, r²SCAN DFPT Γ-point phonons, permittivity and Born charges with their ground state (10 atoms, 5×5×5 k-mesh, further k-points of its own for the field's response): 27 s on 16 vCPUs (AMD EPYC).", "pydefect, finite-size charge corrections, 11 runs: 2 to 3 s each on 4 vCPUs, summing to 25 s.", "Its runs, timed or not, include those on the perfect crystal, and any on an element, but not those behind its hull of competing phases."]}}